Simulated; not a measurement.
{"formula": "Pr(OH)3", "space_group": "P6_3/m", "property": "infrared spectrum", "method": {"name": "r²SCAN, from the harmonic vibrations at Γ and the Born charges", "program": "our DFT code", "known_error": "In our tests of r²SCAN on 200 measured infrared and Raman lines of 41 crystals, half of the frequencies were within 1.6% and nine in ten within 7%, soft ones worst, but no intensity was compared with a measurement; none of those tests used our PAW files with 4f in the core."}, "notes": ["By symmetry, the optical modes are 4Ag + 2E1g + 5E2g, seen in Raman spectra alone; 2Au + 4E1u, seen in infrared spectra alone; and 3Bg + 4Bu + 2E2u, seen in neither.", "Only a few kinds of bond are examined in naming a mode's motion, so it may also stretch others.", "The lines are at their harmonic, transverse frequencies. Stability away from Γ wasn't calculated. Intensities are areas, averaged over directions and for a mole of the formula as it's written. A relative one has the largest as 100, and is null where symmetry forbids the line. Brackets give the direction of the field that is absorbed. Only the main shares of the kinetic energy are given.", "Harmonic stretches of bonds to H lie several per cent above the real ones.", "The remaining notes are on the crystal's structure and ground state.", "Pr is calculated as trivalent, with its 4f electrons held in the core, so their moment and levels are left out. Its PAW file is pslibrary's, regenerated with an added f projector that was set by agreement with VASP.", "Pr's filled 4f level can really lie above the anions' bands, and narrow the gap greatly.", "The gap in r²SCAN is usually too narrow, unless a real 4f level lies inside it."], "caution": "Some of these results are doubtful; see the notes after them.", "values": {"infrared_active_lines": 6, "strongest_line_cm-1": 150, "its_intensity_km_per_mol": 1266, "total_intensity_km_per_mol": 2834, "highest_polar_longitudinal_frequency_cm-1": 3805, "lines": [{"frequency_cm-1": 118, "symmetry": "Bg", "relative_intensity": null, "raman_active": false, "kinetic_energy": "Pr 95%"}, {"frequency_cm-1": 143, "symmetry": "E2g", "relative_intensity": null, "raman_active": true, "kinetic_energy": "Pr 91%"}, {"frequency_cm-1": 150, "symmetry": "Au (∥ c)", "relative_intensity": 100, "raman_active": false, "kinetic_energy": "O 47%, H 43%", "motion": "turns OH groups"}, {"frequency_cm-1": 193, "symmetry": "Bu", "relative_intensity": null, "raman_active": false, "kinetic_energy": "O 94%", "motion": "shifts OH groups"}, {"frequency_cm-1": 222, "symmetry": "E1g", "relative_intensity": null, "raman_active": true, "kinetic_energy": "O 90%", "motion": "shifts OH groups"}, {"frequency_cm-1": 260, "symmetry": "E2u", "relative_intensity": null, "raman_active": false, "kinetic_energy": "O 93%", "motion": "shifts OH groups"}, {"frequency_cm-1": 262, "symmetry": "E2g", "relative_intensity": null, "raman_active": true, "kinetic_energy": "O 89%", "motion": "shifts OH groups"}, {"frequency_cm-1": 283, "symmetry": "E1u (⊥ c)", "relative_intensity": 62, "raman_active": false, "kinetic_energy": "O 72%, Pr 25%", "motion": "shifts OH groups"}, {"frequency_cm-1": 289, "symmetry": "Au (∥ c)", "relative_intensity": 0, "raman_active": false, "kinetic_energy": "H 55%, O 28%, Pr 17%", "motion": "stretches Pr–O"}, {"frequency_cm-1": 304, "symmetry": "Ag", "relative_intensity": null, "raman_active": true, "kinetic_energy": "O 95%", "motion": "shifts OH groups"}, {"frequency_cm-1": 305, "symmetry": "Bg", "relative_intensity": null, "raman_active": false, "kinetic_energy": "O 92%", "motion": "shifts OH groups"}, {"frequency_cm-1": 320, "symmetry": "E1u (⊥ c)", "relative_intensity": 3, "raman_active": false, "kinetic_energy": "O 87%", "motion": "shifts OH groups"}, {"frequency_cm-1": 359, "symmetry": "E2g", "relative_intensity": null, "raman_active": true, "kinetic_energy": "O 87%", "motion": "shifts OH groups"}, {"frequency_cm-1": 365, "symmetry": "Ag", "relative_intensity": null, "raman_active": true, "kinetic_energy": "O 96%", "motion": "shifts OH groups"}, {"frequency_cm-1": 434, "symmetry": "E1g", "relative_intensity": null, "raman_active": true, "kinetic_energy": "H 90%", "motion": "turns OH groups"}, {"frequency_cm-1": 442, "symmetry": "Bu", "relative_intensity": null, "raman_active": false, "kinetic_energy": "O 92%", "motion": "shifts OH groups"}, {"frequency_cm-1": 586, "symmetry": "E2u", "relative_intensity": null, "raman_active": false, "kinetic_energy": "H 93%", "motion": "turns OH groups"}, {"frequency_cm-1": 638, "symmetry": "Bu", "relative_intensity": null, "raman_active": false, "kinetic_energy": "H 92%", "motion": "turns OH groups"}, {"frequency_cm-1": 654, "symmetry": "E1u (⊥ c)", "relative_intensity": 40, "raman_active": false, "kinetic_energy": "H 89%", "motion": "turns OH groups"}, {"frequency_cm-1": 672, "symmetry": "Ag", "relative_intensity": null, "raman_active": true, "kinetic_energy": "H 97%", "motion": "turns OH groups"}, {"frequency_cm-1": 681, "symmetry": "E2g", "relative_intensity": null, "raman_active": true, "kinetic_energy": "H 86%", "motion": "turns OH groups"}, {"frequency_cm-1": 723, "symmetry": "Bg", "relative_intensity": null, "raman_active": false, "kinetic_energy": "H 97%", "motion": "turns OH groups"}, {"frequency_cm-1": 3794, "symmetry": "Ag", "relative_intensity": null, "raman_active": true, "kinetic_energy": "H 94%", "motion": "stretches O–H"}, {"frequency_cm-1": 3800, "symmetry": "E2g", "relative_intensity": null, "raman_active": true, "kinetic_energy": "H 94%", "motion": "stretches O–H"}, {"frequency_cm-1": 3800, "symmetry": "Bu", "relative_intensity": null, "raman_active": false, "kinetic_energy": "H 94%", "motion": "stretches O–H"}, {"frequency_cm-1": 3801, "symmetry": "E1u (⊥ c)", "relative_intensity": 20, "raman_active": false, "kinetic_energy": "H 94%", "motion": "stretches O–H"}]}, "structure": {"cell": {"a": 6.494, "c": 3.773}, "sites": [["Pr", "2c", "1/3", "2/3", 0.25], ["O", "6h", 0.3921, 0.0819, 0.25], ["H", "6h", 0.2749, 0.1313, 0.25]], "relaxed_in": "r²SCAN", "starting_structure": "a calculated one from the Materials Project"}, "ground_state": {"method": "r²SCAN", "program": "our DFT code", "energy_above_hull_meV_per_atom": 0, "magnetic_order_without_4f_moments": "none"}, "notes_on_the_results": {"notes": ["The Born charges, as means over directions and each element's atoms, are 3.71 for Pr, −1.57 for O and 0.34 for H. A line's dipole needn't follow from the mean Born charges, since their principal values run from −1.89 to −1.06 for O.", "The polar mode at 150 cm⁻¹ is so soft that a small error in the forces would move it far.", "The remaining notes are on the crystal's structure and ground state.", "Learned potentials relaxed some other structures of this formula and put them higher, and DFT didn't calculate them, so one may still be lower."]}, "run_times": {"this_property": ["Our DFT code, r²SCAN DFPT Γ-point phonons, permittivity and Born charges with their ground state (14 atoms, 96 k-points, 96-point k-mesh for the field's response in a reduced basis, 360-point k-mesh for the sum of the electric susceptibility): 96 s on 16 vCPUs (AMD EPYC)."]}}